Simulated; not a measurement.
{"material": "amorphous Si₇₅Al₂₅ oxynitride with 71% N", "family": "silicate glasses and oxynitrides", "design": {"base": "Si", "second": "Al", "second_percent": 25, "third": null, "third_percent": 0, "fourth": null, "fourth_percent": 0, "nitrogen": 71}, "nominal_atomic_percent": {"Al": 10.49, "N": 41.22, "O": 16.83, "Si": 31.46}, "method": "One cell of this glass, which learned potentials quenched from the melt and DFT then relaxed. One cell's values scatter about the glass's. Springs kept the hot anions from pairing. So fast a quench leaves more disorder than a real glass has, and the composition may really crystallise or unmix. VASP then calculated the cells in r²SCAN+rVV10 at one k-point, without spin. A cell counts as relaxed if no force is over 0.15 eV/Å. A learned potential proposes how the ions follow a strain or a field, and directions in which it slides are pinned. That can leave one cell's modulus a fifth too high. The moduli are Voigt's averages, an upper bound. Neighbours are counted within 1.32 times the cation's usual distance to its three nearest anions, and their means are over the cations. The mean bond length averages each kind of bond's median. The formation energy is from the elements' crystals and molecules, whose runs had their own cutoff and k-meshes, with no correction. The electrons' responses are plain r²SCAN's. The spectrum is of independent electrons on a finer mesh, with the empty bands raised by HSE06's shift. Tauc's line is fitted where α is 30,000 to 200,000 per cm, and no gap is given where it ends well below the cells' lowest transitions. The index is at 633 nm, from ε∞ in a finite field, with that spectrum's dispersion.", "check_against_measurements": {"summary": "Against measurements on dense films and bulk glasses of oxides and oxynitrides, this method's mean error, and its root-mean-square error in a change, were: density 1% low and 5% (45 cases); Young's modulus 18% low and 21% (29 cases); index 1% high and 3% (34 cases); dielectric constant κ 3% low and 37% (76 cases); Tauc gap 13% low and 23% (31 cases, and 1 with no value). Over amorphous materials of all sorts, they were 1% high and 2% for 50 bond lengths, and 1% high and 13% for 53 coordination numbers. No formation energy or thermal conductivity was compared.", "properties": {"density": {"bar": "met", "least_change_taken_as_resolved": "12%"}, "Young's modulus": {"bar": "missed, with an error in a change of 21% (23% among films), against a bar of 11% and 64% for predicting no change", "least_change_taken_as_resolved": "26%"}, "refractive index": {"bar": "missed, with an error in a change of 4.1% among films, against a bar of 3.5% and 19% for predicting no change", "least_change_taken_as_resolved": "7%"}, "dielectric constant κ": {"bar": "missed, with an error in a change of 37% (45% among films), against a bar of 15% and 90% for predicting no change", "least_change_taken_as_resolved": "45%"}, "Tauc gap": {"bar": "missed, with an error in a change of 23%, against a bar of 9% and 39% for predicting no change", "least_change_taken_as_resolved": "26%"}, "mean bond length": {"bar": "missed, with an error in a change of 2.7% among films, against a bar of 2% and 22% for predicting no change", "least_change_taken_as_resolved": "4%"}, "mean coordination number": {"bar": "missed, with an error in a change of 13% (15% among films), against a bar of 10% and 69% for predicting no change", "least_change_taken_as_resolved": "17%"}}}, "atoms_in_the_cell": {"Al": 10, "N": 40, "O": 17, "Si": 31}, "density_g_per_cm3": 2.913, "youngs_modulus_gpa": 208.772, "mean_coordination": 4.073, "mean_bond_length_angstrom": 1.755, "formation_energy_ev_per_atom": -1.624, "static_dielectric_constant": 8.003, "refractive_index": 1.89, "tauc_gap_ev": 4.986, "bulk_modulus_gpa": 144.58, "shear_modulus_gpa": 82.89, "electronic_dielectric_constant": 3.487, "hse06_gap_between_levels_at_gamma_ev": 4.366, "failures": [], "structure_from_the_learned_potential": {"cubic_cell_side_angstrom": 10.412, "positions_angstrom": {"Al": [[9.733, 10.349, 2.086], [3.06, 2.218, 6.65], [2.753, 7.15, 1.182], [8.103, 0.718, 4.456], [2.099, 10.113, 6.245], [9.157, 4.756, 4.077], [6.568, 10.013, 1.983], [1.647, 10.185, 0.286], [2.126, 8.317, 8.733], [7.624, 1.738, 7.8]], "N": [[1.701, 8.405, 0.397], [6.92, 8.9, 0.569], [4.68, 3.686, 4.732], [7.05, 7.633, 6.194], [6.15, 2.607, 7.01], [0.77, 1.025, 6.578], [3.043, 9.159, 7.47], [2.587, 1.61, 8.326], [5.62, 4.86, 8.996], [8.552, 4.929, 10.032], [4.875, 9.649, 2.964], [3.01, 6.555, 8.578], [10.361, 8.828, 2.902], [3.3, 0.412, 0.416], [7.644, 3.91, 5.047], [3.714, 3.828, 7.3], [2.189, 2.6, 5.021], [4.979, 6.022, 6.509], [5.793, 1.026, 1.291], [2.925, 7.145, 3.019], [0.384, 7.314, 8.954], [6.301, 1.318, 4.493], [2.277, 2.836, 0.344], [4.937, 2.236, 9.402], [2.605, 4.316, 2.84], [6.521, 6.142, 0.998], [2.072, 5.641, 0.44], [0.393, 5.901, 3.75], [5.686, 7.481, 8.905], [3.769, 1.553, 3.115], [8.417, 7.001, 3.799], [9.856, 6.714, 1.26], [7.524, 0.813, 9.444], [10.185, 0.926, 3.989], [5.759, 6.841, 3.644], [8.262, 8.572, 8.467], [8.765, 3.253, 7.766], [3.865, 0.49, 5.747], [8.25, 4.837, 2.465], [0.143, 3.793, 1.244]], "O": [[5.88, 9.678, 7.396], [0.048, 1.974, 9.313], [2.682, 5.498, 5.253], [1.305, 9.131, 5.114], [9.492, 9.322, 0.306], [1.009, 10.053, 9.0], [8.406, 1.459, 6.119], [10.079, 3.364, 5.214], [8.806, 9.474, 4.998], [6.855, 3.26, 0.379], [8.081, 0.133, 2.67], [4.508, 7.761, 1.161], [0.495, 0.909, 1.157], [9.739, 7.668, 6.295], [4.674, 8.44, 5.377], [8.854, 5.887, 7.685], [0.588, 4.654, 8.678]], "Si": [[3.348, 1.826, 9.805], [0.645, 1.963, 5.11], [5.144, 3.398, 8.14], [1.904, 4.206, 1.294], [5.637, 7.109, 5.389], [3.976, 4.771, 5.923], [6.823, 4.802, 10.276], [9.324, 4.592, 8.565], [0.995, 1.134, 8.25], [6.715, 8.311, 7.766], [8.682, 3.132, 6.112], [6.305, 1.793, 10.344], [1.636, 5.788, 9.202], [8.02, 9.607, 9.857], [9.435, 7.379, 7.871], [9.983, 7.167, 2.934], [4.248, 0.629, 1.773], [4.698, 6.179, 8.264], [5.94, 7.579, 0.222], [7.148, 6.167, 2.687], [0.605, 2.408, 0.364], [0.066, 7.884, 0.193], [9.321, 5.013, 1.135], [2.117, 5.778, 3.756], [6.185, 2.926, 5.265], [4.747, 0.636, 4.241], [0.032, 9.67, 4.365], [8.448, 7.874, 5.296], [3.299, 3.051, 3.805], [4.469, 7.87, 2.963], [4.429, 9.524, 6.645]]}}, "structure_relaxed_by_dft": {"cubic_cell_side_angstrom": 10.4, "positions_angstrom": {"Al": [[9.728, 10.341, 2.102], [3.085, 2.206, 6.636], [2.748, 7.14, 1.181], [8.095, 0.72, 4.445], [2.096, 10.099, 6.271], [9.177, 4.691, 4.05], [6.559, 10.0, 1.982], [1.629, 10.169, 0.278], [2.129, 8.301, 8.727], [7.619, 1.724, 7.791]], "N": [[1.701, 8.39, 0.387], [6.914, 8.89, 0.569], [4.669, 3.676, 4.735], [7.043, 7.629, 6.183], [6.148, 2.6, 7.002], [0.727, 0.997, 6.573], [3.059, 9.162, 7.493], [2.557, 1.633, 8.306], [5.622, 4.856, 8.98], [8.545, 4.92, 10.015], [4.856, 9.636, 2.961], [3.01, 6.54, 8.555], [10.374, 8.819, 2.904], [3.289, 0.405, 0.4], [7.644, 3.883, 5.019], [3.715, 3.824, 7.297], [2.187, 2.584, 5.029], [4.972, 6.018, 6.499], [5.78, 1.031, 1.296], [2.911, 7.133, 3.02], [0.39, 7.3, 8.928], [6.29, 1.311, 4.488], [2.278, 2.833, 0.348], [4.929, 2.224, 9.384], [2.597, 4.314, 2.847], [6.509, 6.135, 0.996], [2.075, 5.633, 0.439], [0.369, 5.886, 3.747], [5.683, 7.48, 8.891], [3.754, 1.55, 3.111], [8.378, 7.051, 3.752], [9.842, 6.708, 1.252], [7.518, 0.813, 9.438], [10.182, 0.923, 3.975], [5.739, 6.835, 3.644], [8.265, 8.563, 8.456], [8.775, 3.233, 7.753], [3.858, 0.503, 5.751], [8.241, 4.838, 2.464], [0.146, 3.792, 1.256]], "O": [[5.889, 9.686, 7.386], [0.042, 1.984, 9.319], [2.663, 5.488, 5.258], [1.32, 9.123, 5.123], [9.488, 9.307, 0.318], [0.994, 10.045, 8.981], [8.396, 1.451, 6.107], [10.07, 3.358, 5.191], [8.799, 9.473, 5.001], [6.843, 3.257, 0.373], [8.07, 0.14, 2.665], [4.499, 7.752, 1.158], [0.494, 0.909, 1.164], [9.73, 7.65, 6.264], [4.679, 8.452, 5.382], [8.841, 5.873, 7.66], [0.589, 4.649, 8.662]], "Si": [[3.34, 1.826, 9.782], [0.648, 1.947, 5.11], [5.145, 3.394, 8.13], [1.91, 4.203, 1.296], [5.626, 7.108, 5.384], [3.965, 4.77, 5.923], [6.816, 4.804, 10.26], [9.313, 4.582, 8.548], [0.968, 1.141, 8.239], [6.714, 8.308, 7.756], [8.676, 3.122, 6.104], [6.294, 1.788, 10.335], [1.645, 5.773, 9.186], [8.021, 9.595, 9.852], [9.43, 7.367, 7.845], [9.961, 7.165, 2.926], [4.232, 0.634, 1.762], [4.694, 6.173, 8.251], [5.932, 7.573, 0.219], [7.139, 6.167, 2.689], [0.605, 2.409, 0.381], [0.067, 7.868, 0.183], [9.308, 5.01, 1.134], [2.095, 5.773, 3.763], [6.175, 2.917, 5.259], [4.736, 0.633, 4.236], [0.043, 9.657, 4.371], [8.431, 7.868, 5.274], [3.287, 3.049, 3.807], [4.453, 7.857, 2.963], [4.428, 9.53, 6.652]]}}, "run_times": ["melt and quench on the learned potential PET-MAD-S 1.6 (with VASP's single points, to correct its pressure), 6 runs (98 to 100 atoms): 3,131 to 7,920 s each on 4 vCPUs (AMD EPYC, Intel Xeon).", "r²SCAN+rVV10 relaxation in VASP, 6 runs (98 to 100 atoms): 216 to 509 s each on 16 vCPUs (AMD EPYC, Intel Xeon).", "r²SCAN response to a field in VASP, 4 runs (98 to 100 atoms): 552 to 661 s each on 16 vCPUs (AMD EPYC, Intel Xeon).", "r²SCAN+rVV10 force constants in VASP, 4 runs (98 to 100 atoms): 385 to 934 s each on 16 vCPUs (AMD EPYC, Intel Xeon).", "r²SCAN+rVV10 elastic constants in VASP, 6 runs (98 to 100 atoms): 554 to 1,428 s each on 16 vCPUs (AMD EPYC, Intel Xeon).", "HSE06 levels in VASP, 4 runs (98 to 100 atoms): 115 to 130 s each on 16 vCPUs (AMD EPYC, Intel Xeon).", "r²SCAN optical spectrum in VASP, 4 runs (98 to 100 atoms): 428 to 830 s each on 16 vCPUs (AMD EPYC, Intel Xeon)."]}